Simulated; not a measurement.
{"material": "P-62m TaN(10-11) on Im-3m Mo(110)", "family": "joints between two conductors", "design": {"substrate": "Mo", "film": "TaN", "fit": 1}, "method": "One abrupt interface between two stoichiometric slabs in vacuum, at 0 K, with the film strained to the substrate. Indices are on the axes of each space group's standard setting. Each crystal was relaxed beforehand in r²SCAN+rVV10 in VASP. The learned potential PET-MAD ranked its faces and endings, and with D3 chose the arrangement, and but for magnetic metals and some other magnets set the film's thinning and inner displacements and each slab's far face, which DFT holds as they are. r²SCAN+rVV10 in our DFT code (PAW, 480 eV, dipole correction) relaxed up to 6 Å on each side of the interface, and the same atoms of each slab alone, for up to three pairs of endings. The values are those of the pair with the highest work of separation less the cost of its two cuts, which is the potential's less what the bare slabs gain in DFT.", "check_against_measurements": {"summary": "The works were compared with published values for 30 pairs. The 6 pairs of solid elements, whose values rest on estimated surface energies, were 0.27 J/m² off (root mean square), but the 24 of a metal on a carbide, nitride or boride, mostly measured as liquid drops and then raised by 28% (the median by which the solid metals' calculated surface energies exceed their liquids' measured surface tensions), were 1.3 J/m² too high on average, and their differences hardly beat predicting none (1.15 against 1.26 J/m²). The work functions of 41 faces, nearly all of elements, were 0.31 eV off, and 0.11 eV too low on average. Works between other compounds, and the distance, are unchecked. About a fifth of the library was added after this comparison: most of its magnets, ordered alloys and semimetals, every crystal of over 24 atoms, and those with Pr, Nd or a noble gas.", "properties": {"work of separation": {"bar": "missed, with an error in a change of 1.18 J/m², against a bar of 0.45 and 1.44 for predicting no change", "least_change_taken_as_resolved": "1.45 J/m²"}, "contact potential": {"bar": "missed, with an error in a change of 0.41 eV, against a bar of 0.30 and 0.82 for predicting no change", "least_change_taken_as_resolved": "0.45 eV"}}}, "warnings": ["Nothing tests how far the two crystals would react in time, or whether this interface could be grown. Other faces, endings or oxygen contents can give very different values."], "substrate": {"formula": "Mo", "space_group": "Im-3m", "lattice_lengths_A": [3.149, 3.149, 3.149], "face": "(110)", "cells_in_the_ending": 1, "outer_planes_before_relaxing": "Mo, Mo at 2.2 Å", "bare_work_function_eV": 4.7}, "film": {"formula": "TaN", "space_group": "P-62m", "lattice_lengths_A": [5.193, 5.193, 2.905], "face": "(10-11)", "cells_in_the_ending": 1, "outer_planes_before_relaxing": "N, Ta at 0.6 Å, TaN at 1.0 Å, Ta at 1.4 Å", "on_the_relaxed_bare_face": "each element's outermost atom lies at a depth of 0.0 Å for N and 0.6 Å for Ta", "note": "The lattice lengths are the unstrained crystal's, and the bare levels the strained film's.", "bare_work_function_eV": 4.07}, "fit": "3 cells of TaN(10-11) on 12 of Mo(110), with [1-10-1] along [2-21], in 84.1 Å² and 162 atoms; the film is strained by +1.9% and −1.0% in the plane and +0.0% along its normal", "values": {"work_of_separation_J_per_m2": 4.0, "shortest_distance_across_A": 1.96, "contact_potential_eV": -0.62}, "standard_errors": {}, "definitions": {"work_of_separation_J_per_m2": "The energy to part the interface into two relaxed slabs, with the film still strained.", "shortest_distance_across_A": "The shortest distance between an atom of the substrate and one of the film.", "contact_potential_eV": "The film's work function less the substrate's, on the bare faces that join."}, "search": ["the learned potential PET-MAD, with D3's dispersion, relaxed 32 placings, and has a work of separation of 4.25 J/m² for this one", "TaN ends, before relaxing and in one cell of its face, in N, Ta at 0.6 Å, TaN at 1.0 Å, Ta at 1.4 Å"], "other_endings": [], "bonding": "shortest distance across 1.96 Å (N–Mo, the film's atom first); contacts within 1.17 times their covalent radii and 0.7 Å of both atoms' shortest: N–Mo 7.1 per nm² at 1.96–2.47 Å, Ta–Mo 20.2 per nm² at 2.63–3.35 Å", "structure": {"cell_A": [[-5.454, 7.713, 0.0], [-5.454, -7.713, 0.0], [0.0, 0.0, 38.4]], "symbols": "Mo Mo Mo Mo Mo Mo Mo Mo Mo Mo Mo Mo Mo Mo Mo Mo Mo Mo Mo Mo Mo Mo Mo Mo Mo Mo Mo Mo Mo Mo Mo Mo Mo Mo Mo Mo Mo Mo Mo Mo Mo Mo Mo Mo Mo Mo Mo Mo Mo Mo Mo Mo Mo Mo Mo Mo Mo Mo Mo Mo Mo Mo Mo Mo Mo Mo Mo Mo Mo Mo Mo Mo N Ta Ta N Ta N N Ta Ta N Ta N N Ta Ta N Ta N N Ta Ta N Ta N N Ta Ta N Ta N N Ta Ta N Ta N N Ta Ta N Ta N N Ta Ta N Ta N N Ta Ta N Ta N N Ta Ta N Ta N N Ta Ta N Ta N N Ta Ta N Ta N N Ta Ta N Ta N N Ta Ta N Ta N N Ta Ta N Ta N", "substrate_atoms": 72, "positions_from_the_learned_potential_A": [[-5.45, -3.85, 7.11], [-6.36, -5.14, 9.24], [-5.45, -3.86, 11.46], [-6.36, -5.14, 13.68], [-5.46, -3.85, 15.91], [-6.44, -5.12, 18.03], [-6.36, -1.28, 7.11], [-7.27, -2.57, 9.24], [-6.36, -1.29, 11.46], [-7.27, -2.56, 13.68], [-6.37, -1.26, 15.92], [-7.26, -2.57, 18.12], [-7.27, 1.29, 7.11], [-8.18, -0.0, 9.24], [-7.27, 1.29, 11.46], [-8.18, 0.0, 13.68], [-7.29, 1.27, 15.94], [-8.16, -0.06, 18.26], [-2.73, -3.85, 7.11], [-9.09, 2.57, 9.24], [-2.73, -3.86, 11.46], [-9.09, 2.57, 13.68], [-8.17, 3.86, 15.93], [-3.67, -5.17, 18.1], [-3.64, -1.28, 7.11], [-4.54, -2.57, 9.24], [-3.64, -1.29, 11.46], [-4.55, -2.58, 13.68], [-3.62, -1.31, 15.91], [-4.61, -2.63, 18.05], [-4.55, 1.29, 7.11], [-5.45, -0.0, 9.24], [-4.54, 1.29, 11.46], [-5.45, -0.0, 13.69], [-4.53, 1.31, 15.89], [-5.35, 0.1, 18.03], [-5.45, 3.86, 7.11], [-6.36, 2.57, 9.24], [-5.45, 3.86, 11.46], [-6.37, 2.56, 13.68], [-5.48, 3.86, 15.89], [-6.33, 2.53, 18.09], [-0.91, -1.28, 7.11], [-7.27, 5.14, 9.24], [-0.91, -1.29, 11.46], [-1.82, -2.58, 13.68], [-6.37, 6.41, 15.87], [-7.31, 5.04, 18.25], [-1.82, 1.29, 7.11], [-2.73, -0.0, 9.24], [-1.82, 1.29, 11.46], [-2.73, -0.01, 13.67], [-1.82, 1.3, 15.86], [-2.68, -0.05, 17.98], [-8.18, -3.85, 7.11], [-3.64, 2.57, 9.24], [-8.18, -3.86, 11.46], [-3.64, 2.58, 13.67], [-2.75, 3.87, 15.89], [-3.65, 2.6, 18.09], [-9.09, -1.28, 7.11], [-4.54, 5.14, 9.24], [-9.09, -1.29, 11.46], [-4.55, 5.15, 13.67], [-9.08, -1.28, 15.92], [-4.58, 5.21, 18.0], [-4.55, -6.42, 7.11], [-5.45, 7.71, 9.24], [-10.0, 1.29, 11.46], [-10.9, -0.0, 13.67], [-10.0, 1.26, 15.92], [-0.07, -0.06, 18.08], [-6.82, -0.09, 31.29], [-5.18, -1.03, 30.68], [-2.88, -3.62, 30.4], [-8.54, 2.11, 30.49], [-6.5, -3.6, 30.01], [-4.49, -2.67, 29.49], [-5.35, -0.07, 28.91], [-3.49, -1.06, 28.39], [-6.9, -1.05, 27.99], [-6.87, -3.08, 27.98], [-4.79, -3.62, 27.58], [-2.93, -2.63, 27.02], [-3.77, -5.2, 26.5], [-7.36, -3.63, 25.94], [-5.27, -1.04, 25.54], [-5.3, -3.06, 25.54], [-3.2, -3.62, 25.13], [-6.79, -0.07, 24.6], [-7.64, 2.52, 24.04], [-5.77, -3.62, 23.51], [-3.72, -1.02, 23.1], [-3.67, -3.03, 23.1], [-7.09, -1.06, 22.7], [-5.25, -0.06, 22.16], [-6.08, -2.69, 21.64], [-4.1, -3.57, 21.07], [-7.48, 1.51, 20.59], [-7.58, -0.5, 20.64], [-5.54, -1.15, 20.32], [-9.09, 2.49, 20.05], [-6.82, -5.23, 31.29], [-5.18, -6.17, 30.68], [-8.33, -1.05, 30.4], [-8.54, -3.03, 30.49], [-1.05, -1.03, 30.01], [-9.94, -0.1, 29.49], [-5.35, -5.21, 28.91], [-8.95, 1.51, 28.39], [-1.45, 1.52, 27.99], [-1.42, -0.51, 27.98], [-4.79, 6.66, 27.58], [-8.39, -0.06, 27.02], [-3.77, 5.08, 26.5], [-1.91, -1.06, 25.94], [-5.27, -6.18, 25.54], [-5.3, 7.22, 25.54], [-8.66, -1.05, 25.13], [-6.79, -5.21, 24.61], [-7.65, -2.64, 24.05], [-5.75, 6.65, 23.5], [-9.15, 1.52, 23.12], [-9.14, -0.49, 23.09], [-1.6, 1.49, 22.72], [-5.2, -5.19, 22.2], [-0.6, -0.12, 21.62], [-9.57, -1.09, 21.01], [-7.54, -3.75, 20.66], [-2.06, 1.97, 20.71], [-5.37, -6.26, 20.35], [-8.99, -2.71, 19.74], [-6.82, 5.05, 31.29], [-5.18, 4.11, 30.68], [-2.88, 1.52, 30.4], [-3.09, -0.46, 30.49], [-6.5, 1.54, 30.01], [-4.49, 2.47, 29.49], [-5.35, 5.08, 28.91], [-3.49, 4.08, 28.39], [-6.9, 4.09, 27.99], [-6.87, 2.07, 27.98], [-4.79, 1.52, 27.58], [-2.93, 2.51, 27.02], [-3.77, -0.06, 26.5], [-7.36, 1.51, 25.94], [-5.27, 4.1, 25.54], [-5.3, 2.08, 25.54], [-3.2, 1.51, 25.14], [-6.78, 5.07, 24.6], [-2.18, -0.08, 24.06], [-5.78, 1.51, 23.5], [-3.69, 4.07, 23.11], [-3.68, 2.05, 23.11], [-7.04, 4.11, 22.68], [-5.17, 5.08, 22.16], [-6.03, 2.5, 21.65], [-4.14, 1.5, 21.05], [-2.18, -0.97, 20.59], [-7.48, 4.74, 20.61], [-5.37, 4.01, 20.32], [-3.85, -0.04, 19.7]], "relaxed_positions_A": [[-5.45, -3.85, 7.11], [-6.36, -5.14, 9.24], [-5.45, -3.86, 11.46], [-6.36, -5.14, 13.68], [-5.47, -3.86, 15.91], [-6.44, -5.1, 18.02], [-6.36, -1.28, 7.11], [-7.27, -2.57, 9.24], [-6.36, -1.29, 11.46], [-7.26, -2.57, 13.69], [-6.35, -1.27, 15.9], [-7.26, -2.56, 18.14], [-7.27, 1.29, 7.11], [-8.18, -0.0, 9.24], [-7.27, 1.29, 11.46], [-8.18, 0.0, 13.69], [-7.28, 1.27, 15.93], [-8.17, -0.05, 18.14], [-2.73, -3.85, 7.11], [-9.09, 2.57, 9.24], [-2.73, -3.86, 11.46], [-9.09, 2.58, 13.69], [-8.16, 3.86, 15.9], [-3.64, -5.16, 18.1], [-3.64, -1.28, 7.11], [-4.54, -2.57, 9.24], [-3.64, -1.29, 11.46], [-4.54, -2.57, 13.69], [-3.62, -1.3, 15.91], [-4.59, -2.62, 18.06], [-4.55, 1.29, 7.11], [-5.45, -0.0, 9.24], [-4.54, 1.29, 11.46], [-5.45, -0.0, 13.7], [-4.52, 1.29, 15.9], [-5.36, 0.1, 18.06], [-5.45, 3.86, 7.11], [-6.36, 2.57, 9.24], [-5.45, 3.86, 11.46], [-6.36, 2.56, 13.68], [-5.46, 3.86, 15.88], [-6.33, 2.54, 18.08], [-0.91, -1.28, 7.11], [-7.27, 5.14, 9.24], [-0.91, -1.29, 11.46], [-1.81, -2.57, 13.69], [-6.35, 6.43, 15.89], [-7.31, 5.03, 18.24], [-1.82, 1.29, 7.11], [-2.73, -0.0, 9.24], [-1.82, 1.29, 11.46], [-2.73, -0.0, 13.68], [-1.82, 1.29, 15.85], [-2.67, -0.04, 18.04], [-8.18, -3.85, 7.11], [-3.64, 2.57, 9.24], [-8.18, -3.86, 11.46], [-3.64, 2.58, 13.68], [-2.75, 3.88, 15.87], [-3.64, 2.6, 18.04], [-9.09, -1.28, 7.11], [-4.54, 5.14, 9.24], [-9.09, -1.29, 11.46], [-4.54, 5.15, 13.68], [-9.07, -1.28, 15.92], [-4.59, 5.2, 18.01], [-4.55, -6.42, 7.11], [-5.45, 7.71, 9.24], [-10.0, 1.29, 11.46], [-10.9, -0.0, 13.68], [-10.0, 1.28, 15.89], [-0.06, -0.05, 18.1], [-6.84, -0.12, 31.32], [-5.2, -1.06, 30.72], [-2.9, -3.65, 30.44], [-8.57, 2.08, 30.53], [-6.52, -3.63, 30.05], [-4.51, -2.7, 29.53], [-5.38, -0.1, 28.95], [-3.51, -1.09, 28.43], [-6.92, -1.08, 28.03], [-6.89, -3.11, 28.02], [-4.81, -3.65, 27.62], [-2.95, -2.66, 27.06], [-3.79, -5.23, 26.53], [-7.38, -3.66, 25.98], [-5.29, -1.07, 25.58], [-5.32, -3.09, 25.58], [-3.22, -3.66, 25.16], [-6.81, -0.08, 24.63], [-7.64, 2.49, 24.09], [-5.78, -3.66, 23.55], [-3.73, -1.06, 23.15], [-3.69, -3.08, 23.15], [-7.09, -1.08, 22.73], [-5.25, -0.07, 22.2], [-6.09, -2.71, 21.69], [-4.12, -3.61, 21.12], [-7.54, 1.5, 20.63], [-7.58, -0.52, 20.7], [-5.53, -1.18, 20.36], [-9.17, 2.49, 20.05], [-6.84, -5.26, 31.32], [-5.2, -6.2, 30.72], [-8.35, -1.08, 30.44], [-8.57, -3.06, 30.53], [-1.07, -1.06, 30.05], [-9.96, -0.13, 29.53], [-5.38, -5.24, 28.95], [-8.97, 1.48, 28.43], [-1.47, 1.49, 28.03], [-1.44, -0.54, 28.02], [-4.81, 6.63, 27.62], [-8.41, -0.09, 27.06], [-3.79, 5.05, 26.53], [-1.93, -1.09, 25.98], [-5.29, -6.21, 25.58], [-5.32, 7.19, 25.58], [-8.68, -1.09, 25.17], [-6.81, -5.23, 24.64], [-7.65, -2.66, 24.1], [-5.78, 6.62, 23.53], [-9.16, 1.5, 23.16], [-9.16, -0.53, 23.14], [-1.62, 1.48, 22.75], [-5.22, -5.21, 22.24], [-0.63, -0.13, 21.67], [-9.57, -1.08, 21.07], [-7.57, -3.74, 20.7], [-2.09, 1.97, 20.77], [-5.43, -6.28, 20.37], [-9.04, -2.67, 19.81], [-6.84, 5.02, 31.32], [-5.2, 4.08, 30.72], [-2.9, 1.49, 30.44], [-3.11, -0.49, 30.53], [-6.52, 1.51, 30.05], [-4.51, 2.44, 29.53], [-5.38, 5.04, 28.95], [-3.51, 4.05, 28.43], [-6.92, 4.06, 28.03], [-6.89, 2.03, 28.02], [-4.81, 1.49, 27.62], [-2.95, 2.48, 27.06], [-3.79, -0.09, 26.53], [-7.38, 1.48, 25.98], [-5.29, 4.07, 25.58], [-5.32, 2.05, 25.58], [-3.22, 1.48, 25.17], [-6.8, 5.06, 24.63], [-2.2, -0.1, 24.1], [-5.79, 1.48, 23.54], [-3.71, 4.06, 23.15], [-3.7, 2.02, 23.15], [-7.06, 4.08, 22.71], [-5.19, 5.07, 22.19], [-6.05, 2.46, 21.67], [-4.14, 1.5, 21.09], [-2.2, -1.04, 20.67], [-7.52, 4.68, 20.68], [-5.39, 4.0, 20.34], [-3.83, -0.05, 19.78]], "largest_force_eV_per_A": 0.032}, "run_times": ["structure search with the learned potential PET-MAD and D3 (162 atoms): 232 s on 16 vCPUs (AMD EPYC).", "r²SCAN+rVV10 relaxation of a slab in our DFT code, 3 runs (72 to 162 atoms): 35 to 373 s each on 16 vCPUs (AMD EPYC).", "r²SCAN+rVV10 single point of a slab in our DFT code (162 atoms): 434 s on 60 vCPUs (Intel Xeon).", "r²SCAN+rVV10 single point of a slab in our DFT code, 2 runs (72 to 90 atoms): 37 to 67 s each on 16 vCPUs (AMD EPYC)."]}